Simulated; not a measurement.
{"film": "amorphous Ga–Zn oxide (Ga:Zn = 2:1)", "defect": "one added H", "method": "Plane-wave PAW DFT in VASP 6.6.1, with the potentials In_d, Ga_d_GW, Zn, O and H, at 450 eV, in a periodic amorphous cell of about 72 metal atoms, made self-consistent at the one k-point (¼, ¼, ¼). Each run begins with a rough one in PBEsol, which in a charged cell gives a BRMIX warning, as it starts from neutral atoms. Every run is a single point at a structure that r²SCAN relaxed in our DFT code, in a cell that a learned potential had quenched. A defect's structure is a minimum from a search about one site. It needn't be the lowest there, nor its charge the stable one. The cell has one defect for about 100 O, and a uniform background cancels any charge. Its O are matched to the perfect film's by the least movement, which also names any vacant site, and a distance from the defect is from the nearest of that site and its H. r²SCAN and LAK are meta-GGAs, and HSE06 is a screened hybrid. A quadrupole coupling, as NMR sees it, is C_Q = eQV_zz/h, where V_zz is the largest principal value in size of the electric field gradient at the nucleus, with the atoms at rest and no spin. η is that tensor's asymmetry, from 0 to 1, and near 1 the sign of C_Q means little. Q is 2.85783 for ²H, −25.58 for ¹⁷O, 772 for ¹¹⁵In, 107 for ⁷¹Ga and 122 for ⁶⁷Zn, in mb (Pyykkö, Mol. Phys. 116, 1328, 2018), the last good to 8%. The cores are frozen, so their polarisation is left out. The atoms described are any H, any hydroxyl's O, the nearest metal to any H on metal and, where electrons are trapped, the nearby metal or pair of metals whose spheres gain most s electrons in r²SCAN. Beside an H, those must also match the metals that hold the electrons in our DFT code. If that leaves no O or no metal, the most changed one is added, which is that within 4 Å whose 1s level the defect moves most, up or down. In, Ga and Zn count as bonded to O within 2.65, 2.35 and 2.5 Å, and to H within 2.45, 2.2 and 2.25, and H to O within 1.3. Sites with no such form, which can be most of them, give no value. Two sites that lead to one form count once, and a quantity is over those that have it in all its methods.", "film's_making": "The film is modelled by 8 cubic, periodic and stoichiometric cells of 168 atoms, with no surface and no hydrogen of their own. A learned potential cooled each from a melt, at 10 K/ps from 1,900 to 700 K, at no pressure. r²SCAN relaxed the cells to zero pressure, though a cube keeps a shear stress of about 1 GPa, and aged them: it put a vacancy (neutral, and +2) or a proton at each O, or a hydride beside each metal atom, relaxed, undid that and relaxed again, and kept any form that was over 0.04 eV lower with no O–O or metal–metal bond. A wider search can still find lower ones. A sputtered or ALD film isn't made so, and its structure may differ.", "known_errors": "Against PySCF's r²SCAN with all electrons in 11 small molecules, the gradients at In, Ga and Zn were on average 10 to 12% too small with the usual potentials, and 2 to 4% with semicore ones, which free the next s and p shells. With either they were about 4% too small at O, and 3% too large at H. In four cells of amorphous InGaZnO₄, semicore potentials raised In's by 10%, Ga's by 9% and Zn's by 4%. No value here is corrected for that. In five defects' cells with the usual potentials, a cutoff of 600 eV or four k-points moved an element's in r²SCAN by under 1% on average. No larger cell was tried, and no second code has repeated a film.", "lab_check": "Against seven measured couplings of Zn, Ga and O in crystalline oxides and hydroxides, r²SCAN's median miss was 20%, which misses our bar of 15%, LAK's 20% and HSE06's 18%. r²SCAN's were 20 to 26% too small at three Ga, 43% at the one Zn, and up to 17% too large at three O. With semicore potentials, which we tried afterwards, its median miss was 18%. We found none at In or H, or in a film.", "summary_of": "Quadrupole couplings", "density_g/cm³": 5.08, "cells": 8, "the size of ²H's C_Q at a hydroxyl's H at charge +1, in MHz": {"values": 32, "how_many_of_those_are_of_a_form_that": {"leaves a lasting rearrangement of the film": 13, "lies over another that a wider search found at its site": 1}, "mean": {"r²SCAN": 0.225, "LAK": 0.224, "HSE06": 0.226}, "standard_deviation": {"r²SCAN": 0.049, "LAK": 0.05, "HSE06": 0.05}, "least": {"r²SCAN": 0.106, "LAK": 0.102, "HSE06": 0.105}, "most": {"r²SCAN": 0.292, "LAK": 0.293, "HSE06": 0.295}, "mean_by_the_atom's_neighbours,_or_for_a_hydroxyl's_H_by_its_O's": {"Ga2 (12 values)": {"r²SCAN": 0.199, "LAK": 0.197, "HSE06": 0.2}, "GaZn (10 values)": {"r²SCAN": 0.247, "LAK": 0.246, "HSE06": 0.248}, "GaZn2 (8 values)": {"r²SCAN": 0.248, "LAK": 0.247, "HSE06": 0.249}}}, "the size of ²H's C_Q at a hydroxyl's H at charge −1 (with two electrons trapped on metals), in MHz": {"values": 34, "how_many_of_those_are_of_a_form_that": {"leaves a lasting rearrangement of the film": 21, "lies over another that a wider search found at its site": 6, "is of a sort that in HSE06 is almost never as stable as charge +1, except in Ga-rich films with no In": 34, "is shallow in r²SCAN, and may ionise in a larger cell": 2, "relaxes to another structure in HSE06": 1}, "mean": {"r²SCAN": 0.246, "LAK": 0.246, "HSE06": 0.248}, "standard_deviation": {"r²SCAN": 0.045, "LAK": 0.046, "HSE06": 0.046}, "least": {"r²SCAN": 0.168, "LAK": 0.164, "HSE06": 0.168}, "most": {"r²SCAN": 0.313, "LAK": 0.313, "HSE06": 0.314}, "mean_by_the_atom's_neighbours,_or_for_a_hydroxyl's_H_by_its_O's": {"Ga2 (9 values)": {"r²SCAN": 0.259, "LAK": 0.259, "HSE06": 0.26}, "GaZn (7 values)": {"r²SCAN": 0.277, "LAK": 0.277, "HSE06": 0.279}, "GaZn2 (10 values)": {"r²SCAN": 0.228, "LAK": 0.226, "HSE06": 0.229}}}, "the size of ²H's C_Q at an H on metal at charge −1, in MHz": {"values": 32, "how_many_of_those_are_of_a_form_that": {"leaves a lasting rearrangement of the film": 14, "is of a sort that usually isn't the lowest at this charge": 32}, "mean": {"r²SCAN": 0.07, "LAK": 0.072, "HSE06": 0.071}, "standard_deviation": {"r²SCAN": 0.012, "LAK": 0.013, "HSE06": 0.012}, "least": {"r²SCAN": 0.043, "LAK": 0.044, "HSE06": 0.043}, "most": {"r²SCAN": 0.088, "LAK": 0.092, "HSE06": 0.091}, "mean_by_the_atom's_neighbours,_or_for_a_hydroxyl's_H_by_its_O's": {"Ga (10 values)": {"r²SCAN": 0.074, "LAK": 0.078, "HSE06": 0.075}, "Ga2 (5 values)": {"r²SCAN": 0.075, "LAK": 0.078, "HSE06": 0.076}, "GaZn (13 values)": {"r²SCAN": 0.067, "LAK": 0.07, "HSE06": 0.069}, "Zn2 (3 values)": {"r²SCAN": 0.065, "LAK": 0.066, "HSE06": 0.067}}}, "the size of ¹⁷O's C_Q at a hydroxyl's O at charge +1, in MHz": {"values": 32, "how_many_of_those_are_of_a_form_that": {"leaves a lasting rearrangement of the film": 13, "lies over another that a wider search found at its site": 1}, "mean": {"r²SCAN": 6.01, "LAK": 5.98, "HSE06": 6.11}, "standard_deviation": {"r²SCAN": 0.98, "LAK": 0.82, "HSE06": 1.02}, "least": {"r²SCAN": 3.34, "LAK": 3.66, "HSE06": 3.39}, "most": {"r²SCAN": 7.75, "LAK": 7.48, "HSE06": 7.9}, "mean_by_the_atom's_neighbours,_or_for_a_hydroxyl's_H_by_its_O's": {"Ga2 (12 values)": {"r²SCAN": 6.51, "LAK": 6.32, "HSE06": 6.65}, "GaZn (10 values)": {"r²SCAN": 6.4, "LAK": 6.3, "HSE06": 6.52}, "GaZn2 (8 values)": {"r²SCAN": 5.14, "LAK": 5.41, "HSE06": 5.17}}}, "the size of ¹⁷O's C_Q at a hydroxyl's O at charge −1 (with two electrons trapped on metals), in MHz": {"values": 34, "how_many_of_those_are_of_a_form_that": {"leaves a lasting rearrangement of the film": 21, "lies over another that a wider search found at its site": 6, "is of a sort that in HSE06 is almost never as stable as charge +1, except in Ga-rich films with no In": 34, "is shallow in r²SCAN, and may ionise in a larger cell": 2, "relaxes to another structure in HSE06": 1}, "mean": {"r²SCAN": 5.81, "LAK": 5.97, "HSE06": 5.89}, "standard_deviation": {"r²SCAN": 1.18, "LAK": 1.15, "HSE06": 1.18}, "least": {"r²SCAN": 2.8, "LAK": 3.19, "HSE06": 2.81}, "most": {"r²SCAN": 7.59, "LAK": 7.82, "HSE06": 7.72}, "mean_by_the_atom's_neighbours,_or_for_a_hydroxyl's_H_by_its_O's": {"Ga2 (9 values)": {"r²SCAN": 6.53, "LAK": 6.56, "HSE06": 6.62}, "GaZn (7 values)": {"r²SCAN": 6.51, "LAK": 6.65, "HSE06": 6.59}, "GaZn2 (10 values)": {"r²SCAN": 5.15, "LAK": 5.38, "HSE06": 5.21}}}, "the size of ¹⁷O's C_Q at the most changed O within 4 Å at charge −1, in MHz": {"values": 32, "how_many_of_those_are_of_a_form_that": {"leaves a lasting rearrangement of the film": 14, "is of a sort that usually isn't the lowest at this charge": 32}, "mean": {"r²SCAN": 4.39, "LAK": 4.13, "HSE06": 4.54}, "standard_deviation": {"r²SCAN": 1.27, "LAK": 1.18, "HSE06": 1.32}, "least": {"r²SCAN": 2.11, "LAK": 2.03, "HSE06": 2.11}, "most": {"r²SCAN": 6.39, "LAK": 5.97, "HSE06": 6.61}, "mean_by_the_atom's_neighbours,_or_for_a_hydroxyl's_H_by_its_O's": {"Ga2Zn (14 values)": {"r²SCAN": 4.8, "LAK": 4.5, "HSE06": 4.96}, "Ga2Zn2 (4 values)": {"r²SCAN": 2.6, "LAK": 2.5, "HSE06": 2.63}, "Ga3 (7 values)": {"r²SCAN": 5.28, "LAK": 4.95, "HSE06": 5.47}, "GaZn2 (4 values)": {"r²SCAN": 4.55, "LAK": 4.23, "HSE06": 4.72}}}, "the size of ⁶⁷Zn's C_Q at a metal with a share of the trapped electrons at charge −1 (with two electrons trapped on metals), in MHz": {"values": 21, "how_many_of_those_are_of_a_form_that": {"leaves a lasting rearrangement of the film": 11, "lies over another that a wider search found at its site": 2, "is of a sort that in HSE06 is almost never as stable as charge +1, except in Ga-rich films with no In": 21, "is shallow in r²SCAN, and may ionise in a larger cell": 4, "relaxes to another structure in HSE06": 1}, "mean": {"r²SCAN": 23.5, "LAK": 24.2, "HSE06": 24.6}, "standard_deviation": {"r²SCAN": 10.2, "LAK": 10.3, "HSE06": 10.2}, "least": {"r²SCAN": 11.6, "LAK": 11.8, "HSE06": 12.0}, "most": {"r²SCAN": 44.1, "LAK": 45.0, "HSE06": 45.4}, "mean_by_the_atom's_neighbours,_or_for_a_hydroxyl's_H_by_its_O's": {"2 O (3 values)": {"r²SCAN": 38.2, "LAK": 38.7, "HSE06": 38.8}, "3 O (18 values)": {"r²SCAN": 21.1, "LAK": 21.8, "HSE06": 22.2}}}, "the size of ⁶⁷Zn's C_Q at the most changed metal within 4 Å at charge +1, in MHz": {"values": 13, "how_many_of_those_are_of_a_form_that": {"leaves a lasting rearrangement of the film": 6}, "mean": {"r²SCAN": 26.1, "LAK": 26.5, "HSE06": 26.9}, "standard_deviation": {"r²SCAN": 8.8, "LAK": 8.9, "HSE06": 8.9}, "least": {"r²SCAN": 10.8, "LAK": 10.9, "HSE06": 11.0}, "most": {"r²SCAN": 42.8, "LAK": 43.6, "HSE06": 43.7}}, "the size of ⁶⁷Zn's C_Q at the nearest metal to an H on metal at charge −1, in MHz": {"values": 8, "how_many_of_those_are_of_a_form_that": {"leaves a lasting rearrangement of the film": 4, "is of a sort that usually isn't the lowest at this charge": 8}, "mean": {"r²SCAN": 22.3, "LAK": 22.5, "HSE06": 22.7}, "standard_deviation": {"r²SCAN": 14.6, "LAK": 14.9, "HSE06": 15.0}, "least": {"r²SCAN": 12.0, "LAK": 12.1, "HSE06": 12.3}, "most": {"r²SCAN": 56.6, "LAK": 57.5, "HSE06": 57.8}}, "the size of ⁷¹Ga's C_Q at a metal with a share of the trapped electrons at charge −1 (with two electrons trapped on metals), in MHz": {"values": 39, "how_many_of_those_are_of_a_form_that": {"leaves a lasting rearrangement of the film": 25, "lies over another that a wider search found at its site": 8, "is of a sort that in HSE06 is almost never as stable as charge +1, except in Ga-rich films with no In": 39, "relaxes to another structure in HSE06": 1}, "mean": {"r²SCAN": 26.7, "LAK": 27.8, "HSE06": 27.8}, "standard_deviation": {"r²SCAN": 8.8, "LAK": 8.8, "HSE06": 8.9}, "least": {"r²SCAN": 11.8, "LAK": 12.9, "HSE06": 12.9}, "most": {"r²SCAN": 50.9, "LAK": 51.9, "HSE06": 51.9}, "mean_by_the_atom's_neighbours,_or_for_a_hydroxyl's_H_by_its_O's": {"3 O (34 values)": {"r²SCAN": 25.5, "LAK": 26.7, "HSE06": 26.7}, "4 O (3 values)": {"r²SCAN": 25.3, "LAK": 26.7, "HSE06": 26.3}}}, "the size of ⁷¹Ga's C_Q at the most changed metal within 4 Å at charge +1, in MHz": {"values": 19, "how_many_of_those_are_of_a_form_that": {"leaves a lasting rearrangement of the film": 7, "lies over another that a wider search found at its site": 1}, "mean": {"r²SCAN": 18.8, "LAK": 18.8, "HSE06": 19.5}, "standard_deviation": {"r²SCAN": 6.4, "LAK": 6.4, "HSE06": 6.6}, "least": {"r²SCAN": 6.7, "LAK": 6.6, "HSE06": 6.8}, "most": {"r²SCAN": 32.5, "LAK": 32.8, "HSE06": 33.6}, "mean_by_the_atom's_neighbours,_or_for_a_hydroxyl's_H_by_its_O's": {"4 O (14 values)": {"r²SCAN": 18.2, "LAK": 18.3, "HSE06": 19.0}, "5 O (4 values)": {"r²SCAN": 18.1, "LAK": 18.2, "HSE06": 18.8}}}, "the size of ⁷¹Ga's C_Q at the nearest metal to an H on metal at charge −1, in MHz": {"values": 24, "how_many_of_those_are_of_a_form_that": {"leaves a lasting rearrangement of the film": 10, "is of a sort that usually isn't the lowest at this charge": 24}, "mean": {"r²SCAN": 21.0, "LAK": 21.0, "HSE06": 21.6}, "standard_deviation": {"r²SCAN": 8.4, "LAK": 8.4, "HSE06": 8.6}, "least": {"r²SCAN": 9.8, "LAK": 9.6, "HSE06": 10.1}, "most": {"r²SCAN": 36.1, "LAK": 36.3, "HSE06": 36.9}, "mean_by_the_atom's_neighbours,_or_for_a_hydroxyl's_H_by_its_O's": {"3 O and 1 H (15 values)": {"r²SCAN": 20.8, "LAK": 20.7, "HSE06": 21.3}, "4 O and 1 H (8 values)": {"r²SCAN": 22.3, "LAK": 22.4, "HSE06": 23.0}}}}